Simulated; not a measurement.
{"formula": "CaMg8Rh4", "space_group": "I4/mmm", "property": "electric field gradients and quadrupole couplings", "method": {"name": "r²SCAN", "program": "dft", "known_error": "In our tests on 74 crystals, 83 quadrupole couplings of various elements lay typically 10% from the measured ones, and within 25% four times in five, though small ones can be far off."}, "notes": ["The gradients are for atoms at rest. Vzz is the tensor's principal value of largest size. A coupling is the size of eQVzz/h, for the isotope's tabulated quadrupole moment Q (Stone, IAEA, INDC(NDS)-0833, 2021). A site's number counts its element's sites in the structure's order."], "caution": "Some of these results are doubtful; see the notes after them.", "values": {"sites": {"Ca": {"Vzz_1e21_V_per_m2": 0.91, "asymmetry": 0.0, "isotope": "43Ca", "quadrupole_coupling_size_MHz": 0.894, "highest_NQR_line_MHz": 0.192}, "Mg1": {"Vzz_1e21_V_per_m2": 2.35, "asymmetry": 0.99, "isotope": "25Mg", "quadrupole_coupling_size_MHz": 11.3, "highest_NQR_line_MHz": 3.0}, "Mg2": {"Vzz_1e21_V_per_m2": -2.52, "asymmetry": 0.82, "Vzz_axis": "at right angles to c", "isotope": "25Mg", "quadrupole_coupling_size_MHz": 12.1, "highest_NQR_line_MHz": 3.3}, "Rh": {"Vzz_1e21_V_per_m2": -15.6, "asymmetry": 0.05}}}, "structure": {"cell": {"a": 9.118, "c": 5.77}, "sites": [["Ca", "2a", 0, 0, 0], ["Mg", "8i", 0.3274, 0, 0], ["Mg", "8j", 0.2736, 0.5, 0], ["Rh", "8f", 0.25, 0.25, 0.25]], "relaxed_in": "r²SCAN", "starting_structure": "a calculated one from the Alexandria database"}, "ground_state": {"method": "r²SCAN", "program": "dft", "energy_above_hull_meV_per_atom": 52, "magnetic_order": "none"}, "notes_on_the_results": {"notes": ["At Ca and Rh, a coarser mesh of k-points may change the gradient by up to a quarter, or by 0.04 × 10²¹ V/m² where it is small.", "Where the asymmetry is near 1, Vzz's sign and axis say little."]}, "run_times": {"this_property": ["r²SCAN single point with electric field gradients (13 atoms, 768 k-points): 16 s on 16 vCPUs (Intel Xeon).", "r²SCAN single point with electric field gradients (13 atoms, 360 k-points): 22 s on 4 vCPUs (Intel Xeon).", "Together these used 5.7 vCPU-minutes."]}}